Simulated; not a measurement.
{"formula": "Ca3Mg11", "space_group": "Immm", "property": "plasma frequency and Fermi velocity", "method": {"name": "r²SCAN", "program": "The DFT code and BoltzTraP2 26.3.1", "known_error": "In our tests on 28 metals, its plasma frequencies missed the measured ones by 13% in the median and were mostly too high, most of all in the magnets Fe and FeSn, at 1.7 and 2.6 times the measured."}, "notes": ["BoltzTraP2 interpolated the bands from 1642 irreducible k-points. The sums over the Fermi surface are at 300 K, without spin–orbit coupling. The plasma frequency is Drude's, unscreened. All electrons are taken to have one mean free path λ, which isn't calculated. Correlations that make electrons heavier are left out."], "structure": {"cell": {"a": 5.071, "b": 10.306, "c": 14.631}, "sites": [["Ca", "2a", 0, 0, 0], ["Ca", "4i", 0, 0, 0.2945], ["Mg", "2d", 0.5, 0, 0.5], ["Mg", "4h", 0, 0.1785, 0.5], ["Mg", "8l", 0, 0.2838, 0.1293], ["Mg", "8l", 0, 0.3552, 0.3324]], "relaxed_in": "r²SCAN", "starting_structure": "a calculated one from the Alexandria database"}, "values": {"plasma_frequency_eV": 4.31, "rms_fermi_velocity_1e5_m_per_s": 5.84, "resistivity_times_mean_free_path_1e-16_ohm_m2": 16.5, "lowest_plasma_frequency_eV": 4.05, "highest_plasma_frequency_eV": 4.73, "resistivity_times_mean_free_path_along_best_axis_1e-16_ohm_m2": 14.3, "resistivity_times_mean_free_path_along_worst_axis_1e-16_ohm_m2": 18.0}, "ground_state": {"method": "r²SCAN", "program": "dft", "energy_above_hull_meV_per_atom": 81, "magnetic_order": "none"}, "notes_on_the_results": {"notes": ["The plasma frequency is 4.73 eV along a, 4.12 along b and 4.05 along c, with a root mean square of 4.31. On their own k-mesh, these sums have 0.57 states per eV and atom at the Fermi level.", "The resistivity times λ is 14.3 × 10⁻¹⁶ Ω m² along a, 17.7 along b and 18.0 along c, with a harmonic mean of 16.5."]}, "run_times": {"this_property": ["r²SCAN single point with band energies, 9 runs (14 atoms, 135 k-points): from 12 s (bands at 54 k-points) to 68 s (bands at 1,642 k-points) on 16 vCPUs, summing to 4.2 min.", "BoltzTraP2, band interpolation and Boltzmann transport, 5 runs (14 atoms, 10 bands): from 5 s (54 irreducible k-points) to 15 s (1,642 irreducible k-points) on 4 vCPUs (Intel Xeon), summing to 40 s.", "Together these used 70 vCPU-minutes."]}}